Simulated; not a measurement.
{"formula": "HgICl2", "space_group": "P-1", "property": "refractive index and optical absorption", "method": {"name": "r²SCAN+rVV10 by independent particles, moved to HSE06's gap, without excitons, local fields, phonons or spin–orbit coupling", "program": "dft", "known_error": "In our tests on 54 crystals with direct gaps over 1.2 eV, it missed the refractive index measured below the gap by 3% on average, while Abbe numbers were about a quarter too high, and absorption near the edge was often only half the measured."}, "notes": ["Local fields would lower the index and the absorption most for light polarised perpendicular to its chains. If p, d or f levels of Hg and I form a band edge, spin–orbit coupling mixes them, which can shrink the spread between polarisations.", "Coordinates of k are in the reciprocal axes of the conventional cell."], "caution": "Some of these results are doubtful; see the notes after them.", "structure": {"cell": {"a": 5.471, "b": 5.694, "c": 9.553, "alpha": 105.76, "beta": 88.88, "gamma": 90.01}, "sites": [["Hg", "2i", 0.2505, 0.2491, 0.4875], ["I", "2i", 0.2601, 0.9227, 0.01], ["Cl", "2i", 0.2446, 1.0159, 0.651], ["Cl", "2i", 0.2559, 0.5025, 0.3361]], "relaxed_in": "r²SCAN+rVV10", "starting_structure": "a calculated one from the Alexandria database"}, "values": {"refractive_index_at_long_wavelengths": 3.36, "electronic_permittivity": 15.8, "refractive_index_at_589_nm": 1.32, "refractive_index_at_589_nm_by_polarisation": {"along a": 0.08, "at 47° from b": 1.75, "at 31° from c": 2.14}, "birefringence_at_long_wavelengths": 4.632, "birefringence_at_589_nm": 2.058, "abbe_number": null, "onset_of_direct_absorption_at_1_per_μm_eV": 0.7, "onset_above_band_gap_eV": 0.03, "onset_of_direct_absorption_at_10_per_μm_eV": 0.7, "direct_absorption_at_589_nm_per_μm": 9.0, "efficiency_of_an_ideal_solar_cell_0.5_μm_thick_by_direct_absorption_percent": 20.7}, "ground_state": {"method": "r²SCAN+rVV10", "program": "dft", "energy_above_hull_meV_per_atom": 68, "magnetic_order": "none"}, "notes_on_the_results": {"notes": ["Every transition is moved up by 0.28 eV, which makes the least direct gap 0.70 eV, as in HSE06. The band gap in HSE06 is 0.67 eV, and without phonons nothing is absorbed between the two.", "The transition across r²SCAN+rVV10's least direct gap, at the zone-boundary point k = (0.5, 0, 0), is allowed: its Kane energy 2|p|²/m is 4.52 eV, as a mean over polarisations.", "Some polarisation reaches 1 per μm at 0.70 eV, but from 2.46 to 2.77 eV none does, and only at 4.02 eV do they all. The first polarisation lies along a and the last at 34° from b, 90° apart. In between, the strongest absorption falls back to 0.35 per μm, at 2.68 eV.", "Up to 8 eV, the mean ε₂, smoothed by 0.1 eV, has peaks of 45 at 0.8 eV, 4.9 at 3.8 eV, 8.1 at 7.0 eV and 4.2 at 7.8 eV.", "Light of 589 nm lies above the direct gap, so the index there is the real part of a complex one, which we haven't tested and which can change fast with the wavelength. The mean index rises by 0.3830 from 656 to 486 nm, for an Abbe number of 0.8, which doesn't count, since the crystal absorbs at or near those wavelengths.", "The mean indices, the absorption, its onsets and the efficiency are from n and k averaged over the three principal polarisations, whose permittivities are the eigenvalues of the complex tensor. The electronic permittivity is the mean of those eigenvalues in the static limit, and so needn't be the mean index squared. At 589 nm the three polarisations have indices of 0.08, 1.75 and 2.14, and coefficients 4πk/λ of 27, 0.03 and 0.03 per μm. The onsets that are given for single polarisations are for linear ones, which needn't be these. Where the polarisations differ much, a real film or powder can be far from their mean, depending on its grains' size and orientation. For the first polarisation, ε₁ is negative, and a flat face would reflect 88% of the light, so the coefficient says how fast light dies away inside the crystal, and not how much of a beam is absorbed. Strong transitions at lower photon energies push at least one polarisation's ε₁ near or below zero there. Local fields and those transitions' lifetimes would move and weaken that resonance, so the values at this wavelength are only rough.", "Sunlight (AM1.5G) offers 61.1 mA/cm² above the band gap of 0.67 eV, of which a film 500 nm thick on a mirror, with no reflection at its front, absorbs 56.6. With only the radiative loss of a perfect absorber with that gap, a film's efficiency would be 20.7%.", "Part of the solar current comes from photon energies at which a polarisation has a negative ε₁, and a flat face would reflect over 90% of its light. Leaving those k out would lower the efficiency from 20.7 to 10.3%.", "Where absorption is strong near so narrow a direct gap, a small error in that gap changes the index greatly, even at long wavelengths. So the index, the permittivity and any birefringence may be far off.", "The onsets share the error of HSE06's gap. In our tests on 27 semiconductors to which it gave under 1 eV, HSE06 missed the measured gap by 0.2 eV on average.", "The remaining notes are on the crystal's structure and ground state.", "The crystal's relaxation moved far from the starting structure.", "In r²SCAN+rVV10, a gap as narrow as this crystal's is often half the real one, or less."]}, "run_times": {"this_property": ["HSE06 single point with band energies (8 atoms, 75 k-points, bands at 7 k-points): 41 s on 32 vCPUs (Intel Xeon).", "r²SCAN+rVV10 single point with independent-particle optics (8 atoms, 120 k-points, 60-point k-mesh for the optics, 100 bands, k·p interpolation between the k-points): 25 s on 16 vCPUs (Intel Xeon).", "r²SCAN+rVV10 single point with independent-particle optics (8 atoms, 120 k-points, 1 k-point for the optics, 12 empty bands): 7 s on 16 vCPUs (AMD EPYC).", "Together these used 30 vCPU-minutes."]}}